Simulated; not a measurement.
{"formula": "CuNiS2", "space_group": "I-42d", "property": "electric field gradients and quadrupole couplings", "method": {"name": "r²SCAN", "program": "our DFT code", "known_error": "In our tests on 74 crystals, none a known magnet or with a U, 83 quadrupole couplings lay typically 10% from the measured ones, but small ones can be far off, and in four salts with nearly degenerate d orbitals Fe's Mössbauer splittings were mostly 1.6 to 3 times too large."}, "notes": ["The gradients are for atoms at rest. Vzz is the tensor's principal value of largest size. A coupling is the size of eQVzz/h, for the isotope's tabulated quadrupole moment Q (Stone, IAEA, INDC(NDS)-0833, 2021).", "The gradient at Ni is less sure than the known error says. In our repeats of gradients over 0.3 × 10²¹ V/m² that passed our other checks, our DFT code's and VASP's sizes differed by over a quarter at 17 of 48 sites of Ni and 12 of 44 of Ir, against 4% of all others.", "The gradients are those of the magnetic state, whose order, uneven filling of the orbitals or slight distortion can give a site a gradient or an asymmetry that the structure's symmetry forbids. Where it makes a site's atoms differ, the largest is given. An NQR line leaves out the hyperfine field of that order, which would split it.", "The remaining notes are on the crystal's structure and ground state.", "Without a U, r²SCAN can turn an insulating sulfide or selenide with moments into a metal, as r²SCAN did GaV₄S₈ in our tests, though most such metals had no gap in HSE06 either.", "r²SCAN can give a metal moments that are too large, or that the real one lacks, and can choose the wrong order."], "caution": "Some of these results are doubtful; see the notes after them.", "values": {"sites": {"Cu": {"Vzz_1e21_V_per_m2": 1.63, "asymmetry": 0.0, "Vzz_axis": "along c", "isotope": "63Cu", "quadrupole_coupling_size_MHz": 8.67, "highest_NQR_line_MHz": 4.33}, "Ni": {"Vzz_1e21_V_per_m2": -0.44, "asymmetry": 0.0, "isotope": "61Ni", "quadrupole_coupling_size_MHz": 1.72, "highest_NQR_line_MHz": 0.858}, "S": {"Vzz_1e21_V_per_m2": -2.4, "asymmetry": 0.94, "isotope": "33S", "quadrupole_coupling_size_MHz": 4.02, "highest_NQR_line_MHz": 2.29}}}, "structure": {"cell": {"a": 5.188, "c": 10.032}, "sites": [["Cu", "4a", 0, 0, 0], ["Ni", "4b", 0, 0, 0.5], ["S", "8d", 0.2616, 0.25, 0.125]], "relaxed_in": "r²SCAN", "starting_structure": "a calculated one from the Alexandria database"}, "ground_state": {"method": "r²SCAN", "program": "our DFT code", "energy_above_hull_meV_per_atom": 29, "magnetic_order": "antiferromagnetic"}, "notes_on_the_results": {"notes": ["By Löwdin's projections, Cu's d orbitals hold 9.64 electrons, and dxy + dx²−y² − (dxz + dyz)/2 − dz² is 0.00, with z along the axis of Vzz. These counts move charge from anions to cations, so they compare only between sites with like neighbours, and to about 0.03 electron. A positive imbalance makes Vzz more positive, but uneven p orbitals, which aren't counted, often outweigh it.", "At Ni and S, a coarser mesh of k-points may change the gradient by up to a quarter, or by 0.04 × 10²¹ V/m² where it is small.", "Where the asymmetry is near 1, Vzz's sign and axis say little.", "The remaining notes are on the crystal's structure and ground state.", "Another structure of this formula, one from Alexandria in space group Cmc2_1, lies 9 meV per atom below the crystal."]}, "run_times": {"this_property": ["Our DFT code, r²SCAN single point with electric field gradients, 2 runs (8 atoms, spin-polarised): 94 s (3,200 k-points) and 2.4 min (1,600 k-points) on 16 vCPUs.", "Our DFT code, r²SCAN single point (8 atoms, 10×10×10 k-mesh, spin-polarised): 1.9 min on 16 vCPUs (Intel Xeon).", "Together these used 95 vCPU-minutes."]}}